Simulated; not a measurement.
{"formula": "Ba4NiRhZn2", "space_group": "P-6m2", "property": "electric field gradients and quadrupole couplings", "method": {"name": "r²SCAN+rVV10", "program": "our DFT code", "known_error": "In our tests on 74 crystals, 83 quadrupole couplings of various elements lay typically 10% from the measured ones, and within 25% four times in five, though small ones can be far off."}, "notes": ["The gradients are for atoms at rest. Vzz is the tensor's principal value of largest size. A coupling is the size of eQVzz/h, for the isotope's tabulated quadrupole moment Q (Stone, IAEA, INDC(NDS)-0833, 2021). A site's number counts its element's sites in the structure's order.", "The gradient at Ni is less sure than the known error says. In our repeats of gradients over 0.3 × 10²¹ V/m² that passed our other checks, our DFT code's and VASP's sizes differed by over a quarter at 17 of 48 sites of Ni and 12 of 44 of Ir, against 4% of all others."], "caution": "Some of these results are doubtful; see the notes after them.", "values": {"sites": {"Ba1": {"Vzz_1e21_V_per_m2": -5.69, "asymmetry": 0.0, "isotope": "137Ba", "quadrupole_coupling_size_MHz": 32.4, "highest_NQR_line_MHz": 16.2}, "Ba2": {"Vzz_1e21_V_per_m2": -4.47, "asymmetry": 0.0, "isotope": "137Ba", "quadrupole_coupling_size_MHz": 25.5, "highest_NQR_line_MHz": 12.8}, "Ni": {"Vzz_1e21_V_per_m2": 3.6, "asymmetry": 0.0, "isotope": "61Ni", "quadrupole_coupling_size_MHz": 14.1, "highest_NQR_line_MHz": 7.05}, "Rh": {"Vzz_1e21_V_per_m2": 7.1, "asymmetry": 0.0}, "Zn1": {"Vzz_1e21_V_per_m2": 6.61, "asymmetry": 0.0, "Vzz_axis": "along c", "isotope": "67Zn", "quadrupole_coupling_size_MHz": 19.5, "highest_NQR_line_MHz": 5.85}, "Zn2": {"Vzz_1e21_V_per_m2": 8.38, "asymmetry": 0.0, "Vzz_axis": "along c", "isotope": "67Zn", "quadrupole_coupling_size_MHz": 24.7, "highest_NQR_line_MHz": 7.41}}}, "structure": {"cell": {"a": 4.408, "c": 16.924}, "sites": [["Ba", "2g", 0, 0, 0.3755], ["Ba", "2h", "1/3", "2/3", 0.1238], ["Ni", "1e", "2/3", "1/3", 0], ["Rh", "1f", "2/3", "1/3", 0.5], ["Zn", "1a", 0, 0, 0], ["Zn", "1d", "1/3", "2/3", 0.5]], "relaxed_in": "r²SCAN+rVV10", "starting_structure": "a calculated one from the Open Quantum Materials Database"}, "ground_state": {"method": "r²SCAN+rVV10", "program": "our DFT code", "energy_above_hull_meV_per_atom": 30, "magnetic_order": "none"}, "notes_on_the_results": {"notes": ["At Ba1, Ba2, Ni and Rh, a coarser mesh of k-points may change the gradient by up to a quarter, or by 0.04 × 10²¹ V/m² where it is small."]}, "run_times": {"this_property": ["Our DFT code, r²SCAN+rVV10 single point with electric field gradients, 2 runs (8 atoms): 27 s (900 k-points) and 36 s (1,805 k-points) on 16 vCPUs (AMD EPYC)."]}}